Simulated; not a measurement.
{"formula": "RuCu2Zn5", "space_group": "I4/mmm", "property": "Mössbauer parameters", "of": {"nucleus": "99Ru"}, "method": {"name": "r²SCAN", "program": "dft", "known_error": "In our tests its isomer shifts missed 11 measured ones by 0.06 mm/s on average, of a range of 1.9."}, "notes": ["The parameters are for atoms at rest. Velocities are for the γ ray of 89.4 keV. The coupling is eQVzz, for the excited level's tabulated quadrupole moment Q of +231 mb (Stone, IAEA, INDC(NDS)-0833, 2021).", "The isomer shift is against Ru metal, from the density at the nucleus by a straight line that is fitted to the measured shifts of 11 sites. Four of those are complex ions, which we calculated in salts of our own choice. We haven't compared this nucleus's calculated couplings with measured ones."], "values": {"sites": {"Ru": {"isomer_shift_mm_per_s": -0.66, "quadrupole_coupling_mm_per_s": 0.08, "Vzz_1e21_V_per_m2": 1.09, "asymmetry": 0, "Vzz_axis": "along c"}}}, "structure": {"cell": {"a": 3.781, "c": 14.466}, "sites": [["Ru", "2a", 0, 0, 0], ["Cu", "4e", 0, 0, 0.2452], ["Zn", "2b", 0, 0, 0.5], ["Zn", "8g", 0, 0.5, 0.1298]], "relaxed_in": "r²SCAN", "starting_structure": "a calculated one from the Alexandria database"}, "ground_state": {"method": "r²SCAN", "program": "dft", "energy_above_hull_meV_per_atom": 6, "magnetic_order": "none"}, "notes_on_the_results": {"notes": ["By Löwdin's projections, Ru's d orbitals hold 8.11 electrons, and dxy + dx²−y² − (dxz + dyz)/2 − dz² is +0.08, with z along the axis of Vzz. These counts move charge from anions to cations, so they compare only between sites with like neighbours, and to about 0.03 electron. A positive imbalance makes Vzz more positive, but uneven p orbitals, which aren't counted, often outweigh it."]}, "run_times": {"this_property": ["r²SCAN single point with electric field gradients (8 atoms, 3,888 k-points): 23 s on 16 vCPUs (AMD EPYC).", "r²SCAN single point with electric field gradients (8 atoms, 1,728 k-points): 27 s on 4 vCPUs (AMD EPYC).", "r²SCAN single point (8 atoms, 1,125 k-points): 20 s on 4 vCPUs (AMD EPYC).", "Together these used 9.3 vCPU-minutes."]}}